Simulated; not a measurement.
{"formula": "Ba4P2Se", "space_group": "I4_1/amd", "property": "spin–orbit splittings at the band edges", "method": {"name": "r²SCAN with spin–orbit coupling", "program": "dft", "known_error": "In our tests on 11 semiconductors with no atom heavier than tellurium, r²SCAN's split-off energies were typically 5% under the measured ones (in Carrier and Wei, arXiv:cond-mat/0403409), while its gaps are usually too narrow, and its spin splittings have had only one test against measurement (Sakano et al., arXiv:1205.3005)."}, "notes": ["The bands, and so the gap, were made self-consistent with spin–orbit coupling, with no atom moved.", "The crystal has an inversion, which with time reversal keeps every level twofold, so no band's spins are split."], "caution": "The crystal's structure or ground state is in some doubt; see the notes after the results.", "structure": {"origin_choice": 2, "cell": {"a": 10.159, "c": 10.471}, "sites": [["Ba", "16h", 0, 0.0616, 0.7106], ["P", "8c", 0, 0, 0], ["Se", "4b", 0, 0.25, 0.375]], "relaxed_in": "r²SCAN+rVV10", "starting_structure": "a calculated one from the Alexandria database"}, "values": {"r²SCAN_gap_without_the_coupling_eV": 1.11, "r²SCAN_gap_with_the_coupling_eV": 1.1, "valence_top_at": "Γ", "conduction_bottom_at": "Γ", "valence_spin_splitting_meV": 0, "valence_spin_splitting_coefficient_α_eV_Å": 0, "conduction_spin_splitting_meV": 0, "conduction_spin_splitting_coefficient_α_eV_Å": 0}, "ground_state": {"method": "r²SCAN+rVV10", "program": "dft", "energy_above_hull_meV_per_atom": 86, "magnetic_order": "none"}, "notes_on_the_results": {"notes": ["Without the coupling, neither edge is a threefold level that lies clear of the other bands, so no split-off energy is given.", "The remaining notes are on the crystal's structure and ground state.", "At its size, the gap in r²SCAN+rVV10 is typically 20 to 40% too narrow, by our tests, and can be under half the real one."]}, "run_times": {"this_property": ["r²SCAN single point, 2 runs (14 atoms): 13 s (3×3×3 k-mesh) and 20 s (72 k-points) on 4 vCPUs (AMD EPYC).", "r²SCAN single point with band energies, 2 runs (14 atoms, 3×3×3 k-mesh): 16 s (bands at 3 k-points) and 19 s (bands at 25 k-points) on 4 vCPUs (AMD EPYC).", "r²SCAN+SOC single point with band energies (14 atoms, 3×3×3 k-mesh, with a search for the band edges over many further k-points): 23 s on 16 vCPUs (AMD EPYC).", "Together these used 11 vCPU-minutes."]}}